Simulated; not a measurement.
{"defect": "interstitial H", "place": "7.8 Å from the electrode's outer plane at interface 1, in the monoclinic HfO₂", "stack": "monoclinic HfO₂(010) between TiN(001) electrodes", "series": ["Interstitial H, in a stack of monoclinic HfO₂(010) between TiN(001) electrodes, by its depth"], "model": "The clean cell has 288 atoms and an area of 107 Å², with sides of 10.6 and 10.7 Å. It repeats the electrode and the oxide with no vacuum, so it's a shorted capacitor with two interfaces, whose outer planes of metal are 21.5 Å apart. The electrode is 5 atomic planes of rock-salt TiN(001). It's strained by +2.5% and −3.0% in the plane, to fit the oxide, which has r²SCAN's lattice. The oxide has its exact formula, with no further oxygen for the electrode. From interface 1 to 2, its planes of 8 cations have 12, 12, 16, 16, 16, 16, 13 and 11 O atoms before, between and after them. The electrode has drawn O outwards, so that the oxide's outer layers are rebuilt and have O vacancies of their own. The learned potential PET-MAD annealed its faces from 2200 K, with springs that kept the electrode whole and the layers from mixing. r²SCAN took the lowest of 3 such stacks, tried 14 local disturbances on it (none of the last round lowered it by over 0.06 eV), and relaxed its atoms and period. It is one model, and a real interface has many structures. ", "method": "Plane-wave PAW DFT, with waves that fade out about a cutoff of 510 eV and end at 561, a shifted 2×2×1 k-mesh and 0.2 eV of Gaussian smearing, extrapolated to none. The meta-GGA r²SCAN and the screened hybrid HSE06 each relaxed all the atoms, and the meta-GGA LAK is a single point on r²SCAN's structures. Each functional's last run had a search for lower electronic states, and a free spin unless a note says otherwise. A hybrid gives the oxide the widest gap of these, and is the least suited to the metal. The learned potential PET-MAD relaxed 26 starts at this site. r²SCAN relaxed 3 of the resulting forms, and then the lowest with its ions moved as for a higher and a lower charge. HSE06 began from r²SCAN's lowest, from any near rival of another charge, and with those moves if a level lay near the Fermi level. Before r²SCAN's lowest form was chosen, another learned potential relaxed 64 distortions of the best so far, and r²SCAN relaxed 3 of the new forms that it gave. The lattice is the clean stack's. Every formation energy includes r²SCAN's step to a 4×4×1 mesh, which is +0.01 eV. The oxide's band edges are its bulk's in the same functional, lined up by the potential at its inner atoms. The cell is neutral, so any charge on the defect comes from the electrodes, whose Fermi level sets it. Every value is for this cell's 9.4 × 10¹³ defects per cm², with no correction to a lone defect. Inside the oxide that density favours smaller charges, lowers a positive defect's levels and raises a negative one's. No value has vibrations or temperature.", "known_errors": "Against 10 measured barriers for electrons, in stacks with stoichiometric interfaces, HSE06 was 1.34 eV off on average (42% of their size), mostly too low. That failed our check, as it did no better between like cases than predicting no change. Against 8 measured barriers for electrons, in stacks with oxidised interfaces, HSE06 was 0.80 eV off on average (25% of their size), mostly too low. That failed our check, as it did no better between like cases than predicting no change. A defect's shift of the barrier had the measured sign in 9 of 9 cases in HSE06, as a median over sites, though 7 of those medians were under 0.1 eV. No formation energy or size of a shift was checked. Where this model's barriers differ from a real gate's, a defect inside the oxide can take another charge there, and its energy differs by about its charge times that. In r²SCAN, doubling the cell's area (at one k-point) lowered the formation energies of charged defects inside the oxide by 0.07 to 0.21 eV in HfO₂ (four cases, averaging 3.5% of their mean size) and by 0.4 to 0.5 eV in SiO₂ (three, 23%). It moved two in amorphous Al₂O₃ by −0.1 and +0.7 eV, the second of which had rebuilt the small cell's glass, and two at an interface by up to 0.06 eV. A harder search, from other random starts, agreed within 0.02 eV in 22 of 23 sampled cases, and lowered one O vacancy in a glass by 1.4 eV (23%). Both used only PET-MAD. Further starts from another learned potential lowered 5 of 50 cases by over 0.1 eV, by a median of 0.4 eV (19%) and up to 4.8, and the method says whether this case had those. No search annealed, so a lower form can still be missed, above all in a glass.", "notes": ["The clean oxide has filled states of its own in its gap, 0.6 eV under the Fermi level in r²SCAN.", "Only places within 3 to 4 Å of one void were tried."], "conventions": "A formation energy exchanges atoms with H₂ molecules. Edges and peaks count from the Fermi level, and the near atoms' places from the defect, with z rising through the oxide from interface 1 to 2. The barrier runs from the Fermi level to the oxide's conduction edge, and HSE06's is for its own relaxed stack. The bands' shift fades towards a far electrode because the two are shorted. A peak is one in the density of Kohn–Sham states on the oxide's atoms near the defect, between −5 and +2.8 eV, and isn't a charge transition level. An orbital of both spins that lay wholly on those atoms would count as two states. The defect's charge state counts from the clean site, and is inferred from the count of electrons, the spin and the electrode's gain of Bader electrons, where those agree. Other charge states are given if they were found within 0.7 eV in r²SCAN, or 0.35 in HSE06. The electrode's gain is a tenth to four fifths of the charge, since the oxide's polarisation offsets part of it, and its outer layer can take part.", "formation_energy_eV": {"HSE06": 0.48, "LAK": 0.51, "r²SCAN": 0.49}, "inferred_charge_state": {"HSE06": "−1", "LAK": "−1", "r²SCAN": "−1"}, "agreement_of_the_functionals": {"formation_energy": "the same sign in all, with a spread of 0.03 eV, or 6% of its mean size"}, "relaxed_structure": {"HSE06": {"bonds_angstrom": {"H289": {"Hf181": 1.93, "Hf153": 2.16}}, "largest_move_of_a_host_atom_angstrom": {"within 5 Å": 0.3, "beyond": 0.1}, "near_atoms_angstrom": {"H289": [0.0, 0.0, 0.0], "Hf181": [-1.83, 0.43, 0.46], "O169": [-0.81, 1.57, -1.24], "Hf153": [0.53, 0.3, -2.07], "O161": [-1.56, -1.52], "O186": [1.72, -0.7, 1.42], "O197": [-1.05, -0.58, 2.12], "O173": [-1.98, -1.24, -0.75], "O191": [-0.52, 1.88, 1.57], "O166": [1.97, 1.3, -0.87], "Hf201": [0.68, 0.44, 2.73], "Hf178": [1.6, -2.35, 0.17], "Hf179": [0.76, 2.79, 0.12], "O196": [2.12, 1.83, 1.74], "Hf182": [3.35, 0.42, 0.69], "Hf157": [-1.03, -2.51, -2.16], "O174": [3.27, -1.24, -0.47]}}, "r²SCAN": {"bonds_angstrom": {"H289": {"Hf181": 1.93, "Hf153": 2.12}}, "largest_move_of_a_host_atom_angstrom": {"within 5 Å": 0.3, "beyond": 0.11}}}, "other_minima_without_the_electronic_search": {"r²SCAN": [{"eV_higher": 0.07, "bonded_to": "two Hf"}, {"eV_higher": 0.96, "bonded_to": "one Hf and one O"}, {"eV_higher": 1.62, "bonded_to": "one O"}]}, "electrons": {"HSE06": {"oxide_edges_nearest_the_defect_in_the_clean_stack_eV": {"valence": -4.62}, "those_edges_as_the_layer_of_defects_shifts_them_eV": {"valence": -4.33, "conduction": 1.35}, "peaks_that_it_adds_in_that_gap": [{"eV": -3.31, "state": "filled", "states_on_the_near_atoms": 1.8, "mostly_on": ["H289"]}], "bader_electrons_gained_by_the_electrode": -0.45, "bader_charges": {"H289": -0.56, "Hf181": 2.69, "Hf153": 2.7}, "their_changes_from_the_clean_stack": {"Hf181": -0.08, "Hf153": -0.01}, "spin_on_the_near_atoms_muB": 0.0, "shift_of_the_oxide's_bands_eV_by_distance_from_that_interface": {"5 Å": 0.19, "9 Å": 0.3, "12 Å": 0.27, "15 Å": 0.19, "17 Å": 0.12}}, "LAK": {"oxide_edges_nearest_the_defect_in_the_clean_stack_eV": {"valence": -3.96}, "those_edges_as_the_layer_of_defects_shifts_them_eV": {"valence": -3.65, "conduction": 1.16}, "peaks_that_it_adds_in_that_gap": [{"eV": -2.91, "state": "filled", "states_on_the_near_atoms": 1.7, "mostly_on": ["H289"]}], "bader_electrons_gained_by_the_electrode": -0.45, "bader_charges": {"H289": -0.59, "Hf181": 2.71, "Hf153": 2.7}, "their_changes_from_the_clean_stack": {"Hf181": -0.06, "Hf153": -0.01}, "spin_on_the_near_atoms_muB": 0.0, "shift_of_the_oxide's_bands_eV_by_distance_from_that_interface": {"5 Å": 0.22, "9 Å": 0.32, "12 Å": 0.28, "15 Å": 0.21, "17 Å": 0.13}}, "r²SCAN": {"oxide_edges_nearest_the_defect_in_the_clean_stack_eV": {"valence": -3.8}, "those_edges_as_the_layer_of_defects_shifts_them_eV": {"valence": -3.51, "conduction": 1.08}, "peaks_that_it_adds_in_that_gap": [{"eV": -2.72, "state": "filled", "states_on_the_near_atoms": 1.7, "mostly_on": ["H289"]}], "bader_electrons_gained_by_the_electrode": -0.42, "bader_charges": {"H289": -0.56, "Hf181": 2.65, "Hf153": 2.65}, "their_changes_from_the_clean_stack": {"Hf181": -0.07, "Hf153": -0.01}, "spin_on_the_near_atoms_muB": 0.0, "shift_of_the_oxide's_bands_eV_by_distance_from_that_interface": {"5 Å": 0.2, "9 Å": 0.3, "12 Å": 0.27, "15 Å": 0.2, "17 Å": 0.13}}}, "run_times": ["search of the defect's forms with the learned potential PET-MAD (289 atoms): 216 s on 16 vCPUs (Intel Xeon).", "relaxation with r²SCAN (288 atoms): 193 s on 16 vCPUs (AMD EPYC).", "single point with r²SCAN, 4 runs (288 to 289 atoms): 371 to 1,253 s each on 32 vCPUs (AMD EPYC, AMD EPYC 9755, Intel Xeon).", "relaxation with r²SCAN, 8 runs (289 atoms): 413 to 1,704 s each on 32 vCPUs (AMD EPYC, AMD EPYC 9755, Intel Xeon).", "relaxations with a learned potential, and not DFT (289 atoms): 11 s on one shared H100.", "single point with HSE06, 2 runs (288 atoms): 215 to 234 s each on one H200.", "relaxation with HSE06 (288 atoms): 38 s on one H200.", "relaxation with HSE06 (289 atoms): 5,048 s on 60 vCPUs (Intel Xeon).", "single point with HSE06 (289 atoms): 271 s on one H100.", "single point with LAK, 2 runs (288 to 289 atoms): 1,003 to 3,788 s each on 32 vCPUs (Intel Xeon)."]}